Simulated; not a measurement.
{"material": "amorphous SiO₂/largely crystalline HfO₂ with an oxide layer of 50% Mo and 50% P", "family": "dipole layers between amorphous silica and largely crystalline hafnia", "design": {"dopant": "Mo", "codopant": "P", "share": 50}, "added_cations_1e14_per_cm2": {"Mo": 3.63, "P": 3.63}, "method": "Learned potentials made this structure. NEP89 quenched the two films, and PET-MAD relaxed them, and then, with every mass set to 25 u, melted the middle of the stack at 5000 K, held it at 3200 K for 4.5 ps, cooled it to 1400 K in 9 ps and then to 100 K, and relaxed it. r²SCAN at 500 eV (PAW, Γ point, dipole correction) then relaxed it for up to 12 steps, towards 0.12 eV/Å. Atoms tagged 0 stayed where the potentials put them, and those tagged 2 moved as one body. The undoped stacks' and crystalline oxides' values were calculated beforehand in the DFT code, with the same PAW files. A threshold shift is the vacuum step of a blank, which is the same stack with a layer of HfO₂, less this stack's. In trials with P alone, no chain of bonds joined the silica to the hafnia in 3 of 16 cells. The shift of such a cell is that of two separate faces with the oxide between them, and not of a bonded gate stack.", "check_against_measurements": "This method missed its check: for six elements, differences between mean shifts were 0.32 V off, where 0.25 was allowed and predicting no change gives 0.44. That supports a large change's direction, and not its size. The other quantities are unchecked. No measured shift was compared for Mo. No measured shift was compared for P.", "limits": "There is no silicon channel, gate metal or fixed charge, and the layer was put at the interface by hand. The potentials have no explicit long-range electrostatics. PET-MAD's energies favour large dipoles more than r²SCAN's do, so it probably exaggerates differences between layers. The slab's free faces can set its gap. The melt's height is fixed by an assumed volume for each oxide, which the added thickness mostly repeats.", "note": "This is one small glass. Its step scatters from glass to glass by 0.6 to 1.2 V, depending on the layer, so only the mean of many is a prediction. A state's shares are as the DFT code divides it among the atoms, and another division would give other shares.", "zero_of_the_shifts": "The blank only adds HfO₂ to HfO₂, which should shift nothing, yet its vacuum step lies 0.26 ± 0.05 V from that of the stack with no layer, for an unknown cause. So the zero of these shifts is unsure by about that much, and those from the blank were mostly more negative than the measured ones.", "threshold_shift_of_all_cells_V": {"mean": -0.335, "standard_error": 0.084, "cells": 124, "mean_from_the_stack_with_no_layer": -0.061}, "r2SCAN": {"vacuum_step_hafnia_less_silica_eV": -2.241, "slab_gap_eV": 1.91, "highest_filled_state_shares": {"Si": 0.04, "O": 0.95, "Hf": 0.01, "Mo": 0.0, "P": 0.0}, "lowest_empty_state_shares": {"Si": 0.01, "O": 0.38, "Hf": 0.01, "Mo": 0.6, "P": 0.01}, "threshold_shift_V": 0.4, "largest_force_left_eV_per_angstrom": 0.079, "dopants": {"Mo": {"effective_coordination_number": 3.88, "oxygen_bond_angstrom": 1.788, "share_of_its_oxygens_on_Si": 0.06, "share_of_its_oxygens_on_Hf": 0.31}, "P": {"effective_coordination_number": 3.94, "oxygen_bond_angstrom": 1.536, "share_of_its_oxygens_on_Si": 0.12, "share_of_its_oxygens_on_Hf": 0.69}}, "Si_O_Si_bridges": 44, "oxygens_on_one_Si": 8, "O_O_bonds": 0}, "structure_from_the_learned_potentials": {"cell_angstrom": [10.5, 10.5, 31.0], "elements": "Si O O O O Si Si O O O Si O Si O O Si Si O Si Si O O O O O O O Si O O Si O O O O O O O Si O Si Si O O Si O Si O O O O Si O O O O Si O O O Si O O Si O O Si O O Si Si Si O O O O Hf O O Hf Hf O O O O O Hf O O O O O Hf O O O Hf O O O O O O Hf O O Hf Hf Hf O O O O O Hf O O Hf Hf Hf O O Hf O O Hf O O O O Hf Hf O O Hf O Hf O Hf Hf O Hf Hf O Mo O O O O P O Mo O O O O P O Mo O O O P O O O O O O Mo O P O O", "tags": "111110100100100011010101010011010011110010011010100100100001111001011011112111211211121112121122212211112122121221111112222221212122112222122222111111111111111111111111111111", "positions_angstrom": [[9.522, 0.623, 12.296], [6.761, 7.92, 12.134], [1.952, 8.371, 11.436], [8.235, 10.135, 12.102], [8.348, 3.765, 10.889], [1.683, 9.349, 6.114], [9.177, 6.898, 9.766], [3.358, 4.165, 8.709], [4.925, 0.256, 5.871], [8.652, 8.283, 10.399], [9.61, 0.079, 6.298], [5.833, 0.377, 8.338], [3.36, 1.936, 11.628], [0.012, 7.313, 8.99], [5.95, 8.423, 5.542], [5.747, 9.278, 8.608], [8.201, 2.248, 10.283], [2.446, 3.2, 12.054], [7.364, 8.308, 6.386], [6.075, 1.21, 12.406], [2.105, 6.207, 7.957], [0.134, 4.191, 12.383], [8.967, 1.576, 6.12], [3.411, 2.45, 16.882], [4.511, 8.769, 7.662], [5.428, 8.849, 10.102], [7.072, 8.589, 7.969], [4.584, 9.181, 6.068], [0.293, 10.132, 12.285], [2.71, 0.484, 11.983], [1.116, 0.447, 8.419], [4.748, 2.152, 12.388], [8.209, 4.13, 6.81], [3.106, 8.949, 5.39], [8.434, 5.045, 13.334], [2.292, 5.893, 12.445], [6.879, 1.637, 11.008], [5.449, 10.21, 12.287], [8.014, 2.541, 7.042], [8.266, 6.064, 8.71], [8.215, 8.555, 11.92], [0.682, 6.831, 7.585], [0.907, 7.991, 6.507], [0.806, 8.917, 17.496], [5.43, 8.727, 11.721], [1.533, 2.036, 8.404], [9.822, 9.032, 16.88], [8.243, 2.182, 8.614], [1.473, 4.901, 10.224], [2.145, 10.183, 7.425], [6.48, 2.259, 6.634], [1.609, 9.951, 11.394], [10.131, 0.107, 7.855], [10.202, 5.732, 6.929], [6.79, 1.373, 13.82], [7.892, 6.78, 6.217], [8.597, 5.654, 7.16], [3.987, 2.076, 7.444], [8.492, 9.428, 5.978], [9.429, 6.058, 11.106], [1.602, 4.542, 11.81], [3.502, 6.524, 10.2], [9.512, 1.5, 10.911], [5.31, 1.259, 7.075], [0.48, 10.253, 5.42], [3.574, 1.931, 10.025], [3.064, 2.584, 8.642], [1.292, 10.33, 9.871], [4.257, 7.804, 12.329], [2.675, 5.5, 9.277], [2.973, 7.137, 11.634], [9.175, 4.698, 11.914], [7.49, 7.756, 21.467], [5.787, 1.474, 19.447], [2.008, 9.293, 23.796], [6.108, 4.111, 19.837], [5.465, 7.077, 21.504], [3.773, 4.966, 15.187], [9.007, 9.293, 23.794], [3.563, 9.303, 20.127], [0.395, 8.671, 19.426], [3.758, 8.967, 25.608], [0.249, 0.38, 22.049], [8.555, 4.459, 20.242], [0.177, 2.634, 20.876], [2.004, 1.32, 23.594], [0.069, 4.503, 19.993], [4.125, 2.839, 21.563], [3.81, 5.446, 21.964], [5.507, 4.042, 23.794], [1.712, 10.422, 20.012], [9.008, 4.045, 23.798], [3.905, 4.276, 20.186], [9.542, 7.974, 15.616], [3.757, 1.274, 25.549], [0.256, 6.526, 25.559], [3.759, 10.406, 24.078], [6.924, 5.256, 21.906], [7.258, 6.525, 25.554], [2.009, 4.045, 23.793], [7.017, 1.757, 17.127], [7.214, 0.226, 21.914], [3.787, 0.246, 21.683], [7.517, 8.714, 19.566], [0.26, 3.715, 25.608], [4.992, 7.234, 17.201], [5.507, 7.821, 25.184], [0.256, 10.408, 24.079], [5.516, 1.438, 21.476], [7.256, 3.715, 25.61], [9.216, 9.579, 20.435], [0.256, 8.969, 25.607], [9.005, 1.321, 23.598], [0.601, 8.146, 21.75], [1.828, 1.427, 21.364], [0.202, 5.46, 21.97], [2.675, 2.446, 19.571], [8.98, 1.041, 21.293], [9.432, 7.166, 21.674], [9.007, 7.821, 25.185], [9.008, 6.572, 23.6], [3.759, 6.525, 25.556], [5.507, 2.57, 25.184], [5.505, 1.32, 23.598], [0.257, 1.275, 25.551], [2.102, 6.698, 21.46], [7.256, 8.966, 25.609], [2.25, 7.836, 19.707], [5.505, 6.568, 23.601], [4.712, 6.206, 19.828], [9.007, 2.57, 25.184], [2.006, 7.822, 25.188], [10.406, 3.968, 18.036], [1.201, 3.658, 15.927], [0.258, 5.16, 24.085], [5.508, 9.292, 23.792], [3.758, 5.159, 24.083], [7.258, 1.274, 25.555], [8.176, 1.096, 15.263], [7.258, 5.157, 24.082], [2.006, 6.572, 23.603], [2.007, 2.57, 25.18], [7.259, 10.408, 24.081], [3.757, 3.716, 25.608], [5.719, 6.003, 18.055], [2.025, 5.047, 20.117], [9.432, 1.357, 13.702], [7.29, 2.772, 21.596], [8.268, 1.453, 19.373], [7.222, 4.14, 20.869], [6.926, 5.325, 16.828], [2.715, 1.323, 18.066], [1.145, 1.101, 17.523], [9.4, 2.581, 16.124], [6.903, 10.118, 18.316], [5.513, 8.787, 20.224], [8.358, 8.155, 14.628], [9.338, 10.457, 16.412], [7.83, 5.097, 15.115], [7.361, 6.974, 14.86], [2.109, 5.857, 17.119], [7.649, 9.464, 14.753], [10.29, 3.702, 16.531], [6.862, 3.762, 14.898], [10.138, 6.692, 19.82], [4.292, 4.563, 18.011], [9.527, 4.979, 15.911], [7.023, 6.812, 19.012], [3.677, 8.016, 21.817], [2.929, 4.491, 16.556], [9.025, 8.451, 18.181], [7.008, 1.138, 18.504], [3.696, 10.314, 18.287], [9.032, 7.937, 13.229]]}, "structure_after_r2SCAN": {"cell_angstrom": [10.5, 10.5, 31.0], "elements": "Si O O O O Si Si O O O Si O Si O O Si Si O Si Si O O O O O O O Si O O Si O O O O O O O Si O Si Si O O Si O Si O O O O Si O O O O Si O O O Si O O Si O O Si O O Si Si Si O O O O Hf O O Hf Hf O O O O O Hf O O O O O Hf O O O Hf O O O O O O Hf O O Hf Hf Hf O O O O O Hf O O Hf Hf Hf O O Hf O O Hf O O O O Hf Hf O O Hf O Hf O Hf Hf O Hf Hf O Mo O O O O P O Mo O O O O P O Mo O O O P O O O O O O Mo O P O O", "tags": "111110100100100011010101010011010011110010011010100100100001111001011011112111211211121112121122212211112122121221111112222221212122112222122222111111111111111111111111111111", "positions_angstrom": [[9.545, 0.631, 12.25], [6.78, 7.936, 12.141], [1.991, 8.392, 11.43], [8.25, 10.149, 12.088], [8.377, 3.772, 10.841], [1.683, 9.349, 6.114], [9.168, 6.915, 9.747], [3.358, 4.165, 8.709], [4.925, 0.256, 5.871], [8.627, 8.304, 10.356], [9.61, 0.079, 6.298], [5.833, 0.377, 8.338], [3.378, 1.954, 11.634], [0.012, 7.313, 8.99], [5.95, 8.423, 5.542], [5.747, 9.278, 8.608], [8.211, 2.248, 10.266], [2.477, 3.228, 12.065], [7.364, 8.308, 6.386], [6.088, 1.206, 12.403], [2.105, 6.207, 7.957], [0.144, 4.198, 12.363], [8.967, 1.576, 6.12], [3.546, 2.401, 16.755], [4.511, 8.769, 7.662], [5.432, 8.832, 10.1], [7.072, 8.589, 7.969], [4.584, 9.181, 6.068], [0.302, 10.127, 12.271], [2.709, 0.512, 11.992], [1.116, 0.447, 8.419], [4.767, 2.158, 12.399], [8.209, 4.13, 6.81], [3.106, 8.949, 5.39], [8.445, 5.047, 13.26], [2.288, 5.912, 12.45], [6.899, 1.654, 11.018], [5.45, 10.214, 12.264], [8.014, 2.541, 7.042], [8.266, 6.064, 8.71], [8.225, 8.572, 11.883], [0.682, 6.831, 7.585], [0.907, 7.991, 6.507], [1.002, 8.884, 17.34], [5.44, 8.725, 11.718], [1.533, 2.036, 8.404], [10.012, 9.009, 16.735], [8.243, 2.182, 8.614], [1.473, 4.905, 10.223], [2.145, 10.183, 7.425], [6.48, 2.259, 6.634], [1.629, 9.965, 11.392], [10.131, 0.107, 7.855], [10.202, 5.732, 6.929], [6.816, 1.326, 13.815], [7.892, 6.78, 6.217], [8.597, 5.654, 7.16], [3.987, 2.076, 7.444], [8.492, 9.428, 5.978], [9.443, 6.082, 11.083], [1.616, 4.556, 11.808], [3.506, 6.516, 10.206], [9.533, 1.498, 10.866], [5.31, 1.259, 7.075], [0.48, 10.253, 5.42], [3.584, 1.945, 10.031], [3.064, 2.584, 8.642], [1.306, 10.335, 9.871], [4.28, 7.792, 12.332], [2.675, 5.5, 9.277], [2.987, 7.143, 11.635], [9.203, 4.706, 11.852], [7.676, 7.698, 21.312], [5.963, 1.404, 19.329], [2.213, 9.242, 23.654], [6.274, 4.042, 19.716], [5.666, 7.026, 21.364], [3.941, 4.849, 15.005], [9.211, 9.242, 23.652], [3.758, 9.255, 19.993], [0.598, 8.636, 19.269], [3.963, 8.916, 25.466], [0.457, 0.34, 21.91], [8.734, 4.416, 20.086], [0.375, 2.586, 20.733], [2.208, 1.27, 23.452], [0.256, 4.454, 19.866], [4.295, 2.778, 21.432], [4.006, 5.388, 21.825], [5.712, 3.99, 23.652], [1.916, 10.385, 19.869], [9.213, 3.994, 23.656], [4.08, 4.216, 20.042], [9.701, 7.945, 15.493], [3.962, 1.223, 25.407], [0.461, 6.475, 25.417], [3.964, 10.355, 23.936], [7.11, 5.202, 21.763], [7.462, 6.474, 25.412], [2.213, 3.994, 23.651], [7.158, 1.727, 17.029], [7.412, 0.175, 21.777], [3.982, 0.192, 21.554], [7.701, 8.654, 19.414], [0.465, 3.664, 25.466], [5.079, 7.211, 17.035], [5.712, 7.77, 25.042], [0.461, 10.357, 23.937], [5.709, 1.396, 21.351], [7.461, 3.664, 25.468], [9.416, 9.489, 20.331], [0.461, 8.918, 25.466], [9.21, 1.27, 23.456], [0.827, 8.108, 21.633], [2.032, 1.38, 21.233], [0.388, 5.419, 21.829], [2.852, 2.402, 19.436], [9.183, 0.971, 21.153], [9.642, 7.158, 21.544], [9.211, 7.77, 25.043], [9.213, 6.521, 23.458], [3.963, 6.474, 25.414], [5.711, 2.518, 25.042], [5.71, 1.269, 23.456], [0.462, 1.224, 25.409], [2.304, 6.653, 21.32], [7.46, 8.915, 25.467], [2.444, 7.79, 19.566], [5.71, 6.517, 23.459], [4.885, 6.156, 19.694], [9.212, 2.519, 25.042], [2.211, 7.771, 25.046], [10.637, 3.946, 17.901], [1.338, 3.598, 15.75], [0.462, 5.109, 23.943], [5.713, 9.24, 23.65], [3.963, 5.108, 23.941], [7.463, 1.223, 25.413], [8.262, 1.063, 15.197], [7.463, 5.106, 23.94], [2.211, 6.521, 23.461], [2.212, 2.519, 25.038], [7.463, 10.357, 23.939], [3.962, 3.665, 25.466], [5.804, 5.99, 17.905], [2.206, 5.005, 19.987], [9.466, 1.41, 13.634], [7.49, 2.725, 21.464], [8.446, 1.379, 19.243], [7.406, 4.086, 20.724], [6.996, 5.251, 16.716], [2.87, 1.264, 17.944], [1.29, 1.049, 17.426], [9.546, 2.53, 16.075], [7.077, 10.061, 18.166], [5.701, 8.74, 20.082], [8.465, 8.119, 14.569], [9.502, 10.427, 16.282], [7.958, 5.028, 15.048], [7.501, 6.93, 14.85], [2.281, 5.804, 16.905], [7.742, 9.419, 14.731], [10.45, 3.655, 16.406], [7.072, 3.626, 14.875], [10.326, 6.667, 19.695], [4.422, 4.538, 17.876], [9.672, 4.931, 15.801], [7.155, 6.793, 18.825], [3.877, 7.964, 21.675], [3.075, 4.413, 16.371], [9.226, 8.432, 18.048], [7.179, 1.074, 18.386], [3.862, 10.262, 18.145], [9.084, 7.927, 13.146]]}, "run_times": ["melt and quench of 2 cells with the learned potential PET-MAD, 64 runs (174 atoms): 2,265 to 5,448 s each on 4 vCPUs (AMD EPYC, Intel Xeon).", "r²SCAN relaxation, 127 runs (174 atoms): 117 to 1,138 s each on 16 vCPUs (AMD EPYC, Intel Xeon).", "HSE06 single point, 4 runs (174 atoms): 547 to 857 s each on 16 vCPUs (AMD EPYC)."]}